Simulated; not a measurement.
{"formula": "Ca3Ni6Sb5", "space_group": "Pmmn", "property": "relaxed structure and formation energy", "method": {"name": "r²SCAN", "program": "dft", "known_error": "On compounds other than oxides and halides in our tests, it missed measured formation enthalpies by 0.06 eV per atom and volumes by 1.6% on average. Its competing phases and elements may have used any of our builds. Put on one zero, their energies agreed within 0.13 meV per atom in nine of ten, but about one magnetic run in fifty ended in another state."}, "notes": ["A learned potential took the relaxation's first steps, and DFT finished it. No distortion of lower symmetry was looked for, except any that an order of spins or orbitals brings, so the crystal may be unstable against one.", "The values with spin–orbit coupling rest on a further run, with no atom moved. All the others leave it out.", "The hull is built from a list of measured and predicted phases of these elements, in the same method. Most of those were relaxed by a learned potential and then loosely by DFT, which in a few left the potential's cell as it was.", "In our tests the cohesive energies of 22 transition metals missed by 0.4 eV per atom on average, and a compound carries its elements' errors in proportion.", "The states at the Fermi level are averaged over about 0.1 eV.", "A label such as Ca1 counts that element's sites, in the structure's order.", "The formation energy is relative to fcc Ca, ferromagnetic fcc Ni and rhombohedral Sb.", "Our list of phases has no other structure of this formula, so none was compared."], "values": {"formation_energy_eV_per_atom": -0.546, "energy_above_hull_meV_per_atom": 7, "cohesive_energy_eV_per_atom": 3.9, "band_gap_eV": 0.0, "states_at_fermi_level_per_eV_per_atom": 0.59, "unenhanced_sommerfeld_coefficient_mJ_per_K2_per_mol_of_atoms": 1.38, "density_g_per_cm3": 6.67, "volume_Å3_per_atom": 19.22, "magnetic_order": "none", "formation_energy_with_spin_orbit_eV_per_atom": -0.544, "band_gap_with_spin_orbit_eV": 0.0, "states_at_fermi_level_with_spin_orbit_per_eV_per_atom": 0.59, "dimensions_of_bonding": 3, "is_polar": false, "nearest_neighbours_Å": {"Ni–Sb": 2.51, "Ni–Ni": 2.52, "Ca–Ni": 3.15, "Ca–Sb": 3.17}, "neighbours": {"Ca1": "6 Sb (2 at 3.17 and 4 at 3.18 Å) and 10 Ni at 3.22 to 3.40 Å", "Ca2": "7 Ni at 3.15 to 3.38 Å and 6 Sb (2 at 3.17, 2 at 3.22 and 2 at 3.23 Å) [1 more Sb at 3.66 Å]", "Ni1 and Ni3": "4 Sb at 2.51 to 2.52 Å, 4 Ni at 2.94 to 2.98 Å and 4 Ca at 3.22 to 3.38 Å", "Ni2": "2 Ni at 2.52 Å, 4 Sb at 2.67 Å and 4 Ca (2 at 3.28 and 2 at 3.33 Å)", "Ni4": "4 Sb (1 at 2.52, 2 at 2.54 and 1 at 2.60 Å), 1 Ni at 2.52 Å and 4 Ca (2 at 3.15 and 2 at 3.40 Å)", "Sb1": "4 Ni at 2.51 Å and 4 Ca at 3.23 Å [1 more Ca at 3.83 Å]", "Sb2": "5 Ni (2 at 2.54, 1 at 2.60 and 2 at 2.67 Å) and 3 Ca (1 at 3.17 and 2 at 3.22 Å) [1 more Ca at 3.66 Å]", "Sb3": "5 Ni (3 at 2.51 and 2 at 2.52 Å) and 4 Ca (2 at 3.17 and 2 at 3.18 Å)"}, "shortest_distances_of_other_pairs_Å": {"Sb–Sb": 3.29}, "lowest_mixture_of_other_formulas": [{"formula": "NiSb", "space_group": "P6_3/mmc", "share_of_atoms": 0.393, "formation_energy_eV_per_atom": -0.255, "structure_is_from": "the Materials Project"}, {"formula": "Ca4Sb3", "space_group": "Pbam", "share_of_atoms": 0.375, "formation_energy_eV_per_atom": -1.208, "structure_is_by_analogy": true}, {"formula": "Ni", "share_of_atoms": 0.232}], "energy_above_that_mixture_meV_per_atom": 7}, "structure": {"origin_choice": 2, "cell": {"a": 4.195, "b": 12.578, "c": 10.199}, "sites": [["Ca", "2a", 0.25, 0.25, 0.2463], ["Ca", "4e", 0.25, 0.5833, 0.2535], ["Ni", "2b", 0.25, 0.75, -0.0064], ["Ni", "2b", 0.25, 0.75, 0.5065], ["Ni", "4e", 0.25, 0.0818, 1.0037], ["Ni", "4e", 0.25, 0.57, 0.6148], ["Sb", "2a", 0.25, 0.25, 0.8709], ["Sb", "4e", 0.25, 0.1192, 0.5116], ["Sb", "4e", 0.25, 0.5809, 0.8611]], "relaxed_in": "r²SCAN", "before_relaxation": {"source": "a calculated one from the Alexandria database", "space_group": "Pmmn", "origin_choice": 2, "cell": {"a": 4.246, "b": 12.737, "c": 10.097}, "sites": [["Ca", "2a", 0.25, 0.25, 0.2444], ["Ca", "4e", 0.25, 0.5785, 0.252], ["Ni", "2b", 0.25, 0.75, 0.0032], ["Ni", "2b", 0.25, 0.75, 0.5058], ["Ni", "4e", 0.25, 0.0879, 0.9992], ["Ni", "4e", 0.25, 0.5709, 0.6143], ["Sb", "2a", 0.25, 0.25, 0.8551], ["Sb", "4e", 0.25, 0.1191, 0.5139], ["Sb", "4e", 0.25, 0.5818, 0.8653]]}}, "notes_on_the_results": {"notes": ["No lower state came from starting with parallel or opposed spins."]}, "run_times": {"relaxation_and_ground_state": ["The learned potential PET-OMat, first guess at the structure, which DFT may not use (28 atoms): 9 s on 4 vCPUs (Intel Xeon).", "r²SCAN single point (28 atoms, 20 k-points, spin-polarised): 41 s on 4 vCPUs (Intel Xeon).", "r²SCAN single point, 14 runs: from 7 s (28 atoms, 72 k-points, light settings) to 2.1 min (56 atoms, 42 k-points, spin-polarised, light settings) on 16 vCPUs, summing to 12 min.", "r²SCAN relaxation (28 atoms, 84 k-points, 6 steps): 62 s on 16 vCPUs (Intel Xeon).", "r²SCAN single point with band energies (28 atoms, 84 k-points, bands at 102 k-points): 26 s on 16 vCPUs (AMD EPYC).", "r²SCAN single point with density of states (28 atoms, 63 k-points, 504-point k-mesh for the density of states): 65 s on 16 vCPUs (Intel Xeon).", "r²SCAN+SOC single point with density of states (28 atoms, 63 k-points, 504-point k-mesh for the density of states): 7.9 min on 16 vCPUs (Intel Xeon).", "Together these used 5.9 vCPU-hours."]}}